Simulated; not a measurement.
{"formula": "Co2SeS", "space_group": "P2", "property": "relaxed structure and formation energy", "method": {"name": "r²SCAN+rVV10", "program": "dft", "known_error": "On layered crystals in our tests, it missed measured formation enthalpies by 0.08 eV per atom and volumes by 1.9% on average. Its competing phases and elements may have used any of our builds. Put on one zero, their energies agreed within 0.13 meV per atom in nine of ten, but about one magnetic run in fifty ended in another state."}, "notes": ["A learned potential took the relaxation's first steps, and DFT finished it. No distortion of lower symmetry was looked for, except any that an order of spins or orbitals brings, so the crystal may be unstable against one.", "The hull is built from a list of measured and predicted phases of these elements, in the same method. Most of those were relaxed by a learned potential and then loosely by DFT, which in a few left the potential's cell as it was.", "In our tests the cohesive energies of 22 transition metals missed by 0.4 eV per atom on average, and a compound carries its elements' errors in proportion.", "The states at the Fermi level are averaged over about 0.1 eV.", "A label such as Co1 counts that element's sites, in the structure's order.", "Our list of phases has no other structure of this formula, so none was compared.", "Without a U, r²SCAN+rVV10 can turn an insulating sulfide or selenide with moments into a metal, as r²SCAN did GaV₄S₈ in our tests, though most such metals had no gap in HSE06 either.", "r²SCAN+rVV10 can give a metal moments that are too large, or that the real one lacks, and can choose the wrong order.", "r²SCAN puts the magnetic metals Cr, Fe and Co too low in energy beside many of their compounds, so this crystal's energy above the hull may be too high."], "values": {"formation_energy_eV_per_atom": -0.272, "energy_above_hull_meV_per_atom": 126, "cohesive_energy_eV_per_atom": 4.21, "band_gap_eV": 0.0, "states_at_fermi_level_per_eV_per_atom": 0.48, "unenhanced_sommerfeld_coefficient_mJ_per_K2_per_mol_of_atoms": 1.13, "density_g_per_cm3": 5.42, "volume_Å3_per_atom": 17.52, "magnetic_order": "antiferromagnetic", "kind_of_order_is_decided_in_this_method": true, "net_moment_μB_per_formula_unit": 0.0, "dimensions_of_bonding": 2, "is_polar": true, "nearest_neighbours_Å": {"Co–S": 2.21, "Co–Se": 2.34}, "neighbours": {"Co1": "2 S at 2.23 Å, 2 Se at 2.34 Å and 4 Co (2 at 2.60 and 2 at 2.62 Å) [CoS₂Se₂ tetrahedron]", "Co2": "2 S at 2.21 Å, 2 Se at 2.37 Å and 4 Co (2 at 2.60 and 2 at 2.62 Å) [CoS₂Se₂ tetrahedron, angles 98 to 117°]", "Se": "4 Co (2 at 2.34 and 2 at 2.37 Å)", "S": "4 Co (2 at 2.21 and 2 at 2.23 Å)"}, "lowest_mixture_of_other_formulas": [{"formula": "CoS", "space_group": "F-43m", "share_of_atoms": 0.5, "formation_energy_eV_per_atom": -0.494, "structure_is_from": "our own calculations"}, {"formula": "Co3Se4", "space_group": "Fd-3m", "share_of_atoms": 0.438, "formation_energy_eV_per_atom": -0.346, "structure_is_from": "the Materials Project"}, {"formula": "Co", "share_of_atoms": 0.062}], "energy_above_that_mixture_meV_per_atom": 126}, "structure": {"cell": {"a": 3.591, "b": 5.172, "c": 3.772, "beta": 90.3}, "sites": [["Co", "1a", 0, 0, 0], ["Co", "1d", 0.5, 0.0337, 0.5], ["Se", "1b", 0, 0.7337, 0.5], ["S", "1c", 0.5, 0.2551, 0]], "relaxed_in": "r²SCAN+rVV10", "before_relaxation": {"source": "a calculated one from the Alexandria database", "space_group": "Amm2", "cell": {"a": 3.676, "b": 3.678, "c": 11.726}, "sites": [["Co", "2a", 0, 0, 0], ["Co", "2b", 0.5, 0, 0.4995], ["Se", "2a", 0, 0, 0.6203], ["S", "2b", 0.5, 0, 0.9014]]}}, "notes_on_the_results": {"notes": ["The crystal's structure is within 0.1 Å of space group Pmm2.", "The crystal's relaxation began in space group Amm2 with 4 atoms in the primitive cell, and didn't keep that symmetry.", "Through its 2 Se and 2 S, each Co shares edges with 4 Co, and corners with 4 Co (Co–S/Se–Co 98 to 117°).", "The strongest bonds, judged by their lengths, form layers, and the shortest contact between those is Se–S at 3.59 Å.", "The formation energy is relative to ferromagnetic fcc Co (lower in r²SCAN+rVV10 than its usual form), trigonal Se and orthorhombic S₈."]}, "run_times": {"relaxation_and_ground_state": ["The learned potential PET-OMat, first guess at the structure, which DFT may not use (4 atoms): 7 s on 4 vCPUs (AMD EPYC).", "r²SCAN+rVV10 single point, 17 runs: from 10 s (4 atoms, 648 k-points, light settings) to 27 s (4 atoms, 576 k-points, spin-polarised, light settings) on 4 vCPUs (AMD EPYC), summing to 5.2 min.", "r²SCAN+rVV10 single point, 15 runs (spin-polarised): from 8 s (8 atoms, 288 k-points, light settings) to 68 s (16 atoms, 192 k-points, light settings) on 16 vCPUs (AMD EPYC), summing to 5.2 min.", "r²SCAN+rVV10 relaxation, 18 runs (spin-polarised): from 26 s (4 atoms, 480 k-points, 10 steps) to 5.6 min (4 atoms, 2,808 k-points, 9 steps) on 16 vCPUs (AMD EPYC), summing to 22 min.", "r²SCAN+rVV10 single point with band energies (8 atoms, 720 k-points, bands at 894 k-points, spin-polarised): 77 s on 16 vCPUs (AMD EPYC).", "Together these used 8.0 vCPU-hours."]}}